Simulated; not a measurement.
{"formula": "La3PdIn12", "space_group": "P4/mmm", "property": "plasma frequency and Fermi velocity", "method": {"name": "r²SCAN", "program": "The DFT code and BoltzTraP2 26.3.1", "known_error": "In our tests on 28 metals, its plasma frequencies missed the measured ones by 13% in the median and were mostly too high, most of all in the magnets Fe and FeSn, at 1.7 and 2.6 times the measured."}, "notes": ["BoltzTraP2 interpolated the bands from 840 irreducible k-points. The sums over the Fermi surface are at 300 K, without spin–orbit coupling. The plasma frequency is Drude's, unscreened. All electrons are taken to have one mean free path λ, which isn't calculated. Correlations that make electrons heavier are left out."], "values": {"plasma_frequency_eV": 3.94, "rms_fermi_velocity_1e5_m_per_s": 6.02, "resistivity_times_mean_free_path_1e-16_ohm_m2": 20.5, "lowest_plasma_frequency_eV": 3.24, "highest_plasma_frequency_eV": 4.24, "resistivity_times_mean_free_path_along_best_axis_1e-16_ohm_m2": 17.9, "resistivity_times_mean_free_path_along_worst_axis_1e-16_ohm_m2": 28.4}, "structure": {"cell": {"a": 4.717, "c": 18.39}, "sites": [["La", "1a", 0, 0, 0], ["La", "2g", 0, 0, 0.265], ["Pd", "1b", 0, 0, 0.5], ["In", "1c", 0.5, 0.5, 0], ["In", "1d", 0.5, 0.5, 0.5], ["In", "2h", 0.5, 0.5, 0.2545], ["In", "4i", 0, 0.5, 0.1314], ["In", "4i", 0, 0.5, 0.3971]], "relaxed_in": "r²SCAN", "starting_structure": "a calculated one from the Alexandria database"}, "ground_state": {"method": "r²SCAN", "program": "dft", "energy_above_hull_meV_per_atom": 73, "magnetic_order": "none"}, "notes_on_the_results": {"notes": ["The plasma frequency is 4.24 eV in the ab plane and 3.24 along c, with a root mean square of 3.94. On their own k-mesh, these sums have 0.42 states per eV and atom at the Fermi level.", "The resistivity times λ is 17.9 × 10⁻¹⁶ Ω m² in the ab plane and 28.4 along c, with a harmonic mean of 20.5."]}, "run_times": {"this_property": ["r²SCAN single point with band energies, 9 runs (16 atoms, 144 k-points): from 19 s (bands at 30 k-points) to 2.1 min (bands at 320 k-points) on 16 vCPUs (Intel Xeon), summing to 8.8 min.", "BoltzTraP2, band interpolation and Boltzmann transport, 5 runs (16 atoms, 7 bands): from 4 s (30 irreducible k-points) to 8 s (840 irreducible k-points) on 4 vCPUs (Intel Xeon), summing to 30 s.", "Together these used 2.4 vCPU-hours."]}}